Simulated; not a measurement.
{"formula": "Ca3Al2Si3O12", "space_group": "Ia-3d", "property": "the elastic constants, and the bulk, shear and Young's moduli, in a hybrid", "method": {"name": "small strains in a hybrid, starting from the crystal as relaxed in PBE0", "program": "dft", "run_in": "PBE0", "as_run": ["The DFT code strained the relaxed crystal in PBE0. Its stresses are corrected for a coarse k-mesh by runs of r²SCAN."], "in_general": "The crystal is strained slightly along each independent direction, in the hybrid that relaxed it and its own magnetic order. Each cell's atoms are relaxed on a coarse k-mesh, and r²SCAN's change of stress on a fine one corrects for that, except in a magnetic or correlated insulator, or where a strain nearly closes r²SCAN's gap. The moduli are Hill's means at 0 K. The DFT code relaxes the crystal and each strained cell's atoms, and gives the stresses. Our own scripts combine them and fit the constants."}, "notes": ["The DFT code strained the relaxed crystal in PBE0. Its stresses are corrected for a coarse k-mesh by runs of r²SCAN."], "structure": {"cell": {"a": 11.847}, "sites": [["Ca", "24c", 0.125, 0, 0.25], ["Al", "16a", 0, 0, 0], ["Si", "24d", 0.375, 0, 0.25], ["O", "96h", 0.0382, 0.0447, 0.6513]], "relaxed_in": "PBE0", "starting_structure": "a measured one from the Crystallography Open Database"}, "values": {"bulk_modulus_in_GPa": 168, "shear_modulus_in_GPa": 107, "Young's_modulus_in_GPa": 265}, "notes_on_the_results": {"notes": ["Elastic constants in GPa (atoms relaxed under strains of about 1%): C₁₁ = 319, C₁₂ = 92.6, C₄₄ = 103.", "A polycrystal, by Hill's mean: bulk modulus 168 GPa, shear modulus 107 GPa, Young's modulus 265 GPa, Poisson's ratio 0.24.", "Held at the hybrid's lattice and not its own, and with its atoms relaxed, r²SCAN gives a bulk modulus of 171 GPa and a shear modulus of 109 GPa."]}, "run_times": {"this_calculation": ["r²SCAN relaxation in a fixed cell for the elastic constants, 3 runs (80 atoms, 3×3×3 k-mesh): from 18 s (4 steps) to 62 s (5 steps) on 16 vCPUs (AMD EPYC), summing to 1.8 min.", "PBE0 relaxation in a fixed cell for the elastic constants, 2 runs (80 atoms, 2 k-points, 3 steps): 16 to 31 s each on 16 vCPUs.", "r²SCAN single point for the elastic constants, 2 runs (80 atoms, 2 k-points): 13 s each on 4 vCPUs (Intel Xeon).", "r²SCAN single point for the elastic constants, 2 runs (80 atoms, 3×3×3 k-mesh): 12 to 18 s each on 16 vCPUs.", "Together these used 51 vCPU-minutes."]}}